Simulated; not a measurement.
{"material": "amorphous Ge₃₃As₃₀Sb₆Te₃₁", "nominal_atomic_percent": {"As": 30.0, "Ge": 33.0, "Sb": 6.0, "Te": 31.0}, "how_its_cells_were_made": "A learned potential (a NEP) cooled 6 melts of about 100 atoms (starting temperature 1200 K) at 0.7 K/ps, under 0.3 GPa, and another, PET-MAD, annealed them. VASP, in r²SCAN+rVV10 without spin, then relaxed each glass's atoms and volume at 0 K. The melts were cooled under a load, which was chosen to bring six trial glasses near their measured densities. So fast a quench leaves more disorder than a real glass has, and the composition may really crystallise or unmix.", "cell": "Number 4 of 6. One cell's values scatter about the glass's.", "atoms_in_the_cell": {"As": 30, "Ge": 33, "Sb": 6, "Te": 31}, "structure": {"method": "A learned potential's quench, last relaxed in r²SCAN+rVV10 by our DFT code.", "cubic_cell_side_angstrom": 14.21, "positions_angstrom": {"As": [[0.81, 1.02, 4.89], [0.76, 13.17, 7.83], [8.69, 8.39, 11.81], [2.01, 13.19, 5.67], [10.84, 7.57, 12.8], [11.75, 3.62, 8.91], [11.69, 13.53, 6.0], [1.44, 4.89, 8.03], [13.09, 1.21, 0.65], [1.62, 9.09, 7.58], [3.48, 1.34, 8.68], [9.12, 5.78, 4.45], [13.05, 6.4, 5.71], [12.27, 13.87, 10.1], [8.88, 3.52, 1.14], [11.22, 13.89, 14.18], [13.15, 11.7, 6.83], [7.48, 8.43, 13.98], [12.12, 11.68, 9.05], [5.03, 3.14, 8.24], [12.01, 10.59, 12.47], [10.29, 3.73, 5.17], [0.52, 5.22, 11.55], [7.9, 4.54, 13.33], [12.72, 12.97, 12.37], [14.12, 4.2, 5.27], [9.81, 10.64, 8.97], [13.22, 13.73, 4.07], [8.53, 12.72, 8.69], [7.86, 2.28, 12.36]], "Ge": [[12.05, 1.29, 2.9], [4.45, 4.4, 10.28], [6.72, 2.7, 2.27], [4.89, 9.85, 4.75], [12.27, 3.58, 3.77], [6.86, 10.39, 6.23], [9.67, 7.89, 0.76], [9.98, 12.36, 4.49], [3.17, 12.77, 14.04], [7.01, 10.86, 14.21], [9.75, 10.59, 11.49], [8.03, 12.62, 6.22], [1.4, 6.03, 13.72], [9.79, 0.23, 10.23], [1.71, 10.66, 11.27], [13.79, 11.57, 1.16], [0.1, 7.15, 7.67], [1.22, 2.47, 8.85], [11.3, 5.11, 6.92], [3.57, 4.5, 6.82], [9.71, 5.7, 2.06], [9.9, 4.99, 9.87], [6.42, 11.69, 9.85], [1.68, 4.83, 3.62], [4.99, 5.79, 3.57], [1.15, 10.21, 13.8], [10.09, 5.3, 12.3], [2.4, 5.76, 10.09], [10.05, 1.93, 13.57], [13.48, 10.19, 10.53], [4.49, 0.26, 10.78], [4.04, 13.95, 6.85], [3.12, 8.36, 5.73]], "Sb": [[7.86, 3.32, 9.86], [13.64, 1.24, 7.23], [1.0, 2.58, 11.57], [6.57, 12.55, 2.11], [12.37, 8.76, 3.54], [3.47, 9.32, 0.64]], "Te": [[9.54, 0.56, 3.06], [9.98, 1.84, 8.05], [7.02, 4.24, 4.61], [14.01, 7.98, 0.2], [8.45, 9.16, 4.47], [4.32, 11.7, 8.06], [5.29, 0.21, 0.45], [4.83, 10.69, 12.72], [12.75, 7.79, 9.69], [4.94, 6.71, 6.67], [9.41, 6.63, 7.89], [10.97, 9.58, 5.93], [0.98, 13.91, 1.38], [1.87, 7.47, 3.51], [10.74, 10.13, 1.66], [5.33, 4.65, 1.12], [3.57, 3.17, 4.55], [8.41, 12.49, 12.68], [12.26, 5.33, 1.85], [0.39, 10.51, 3.53], [3.89, 2.59, 12.18], [6.36, 0.42, 5.81], [3.71, 7.06, 13.16], [1.31, 3.94, 1.16], [6.47, 5.88, 10.57], [2.89, 8.32, 9.82], [6.0, 8.32, 2.88], [2.08, 13.53, 11.67], [6.96, 9.26, 8.61], [4.06, 11.86, 3.25], [11.89, 3.37, 12.46]]}}, "density": {"method": "The volume that VASP's r²SCAN+rVV10 gave after the learned potential's quench.", "known_error": "It was about 4% under the measured density in 32 chalcogenide glasses and films.", "g_per_cm3": 5.4}, "thermal_conductivity": {"method": "Calculated by the harmonic theory of Allen and Feldman, in r²SCAN+rVV10 without spin, by our plane-wave PAW DFT code. That relaxed the cell's atoms again at its volume, to 0.003 eV/Å, and found its force constants by perturbation theory, at 300 eV and Γ. They were interpolated to 4×4×4 wavevectors. The long-ranged forces of the Born charges are left out in this cell, where the filled and empty levels at that k-point, which may be a defect's, lie within 0.5 eV, and the levels there are smeared by 0.05 eV. A mode's diffusivity sums its couplings to the others by the heat flux, and we gave that sum's delta function a Gaussian's standard deviation of 0.39 meV, which is four spacings of the lower half of the modes. The modes have Bose–Einstein statistics, and the structure is frozen at every temperature. Anharmonicity, the long free paths of sound waves, any electrons' heat and a film's interfaces are left out.", "known_error": "It usually reads low, and it failed its check on changes. For about 35 chalcogenide glasses and films at room temperature, it gave a median of about 0.75 of the measured value, and 0.6 to 1.15 for eight in ten. Most bulk selenides read about 0.7, as did Ge₂Sb₂Te₅, the best-measured film, while one laboratory's films and two Te-rich glasses mostly read high. It followed the changes among bulk Ge–Ga–Se glasses, but among like tellurides it did worse than assuming none. Other temperatures are unchecked, and many such glasses soften or crystallise below 600 K.", "at_300_k_w_per_m_k": 0.163, "along_x_y_and_z_at_300_k_w_per_m_k": [0.162, 0.16, 0.167], "by_temperature_w_per_m_k": {"100 K": 0.149, "150 K": 0.157, "200 K": 0.16, "250 K": 0.162, "300 K": 0.163, "400 K": 0.164, "500 K": 0.164, "600 K": 0.164}}, "run_times": ["r²SCAN+rVV10 relaxation, perturbation theory and Allen–Feldman sums in our DFT code (100 atoms): 1,022 s on 16 vCPUs (AMD EPYC)."]}